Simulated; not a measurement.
{"formula": "Cs2NaPbF6", "space_group": "Fm-3m", "property": "effective masses", "method": {"name": "r²SCAN without spin–orbit coupling or phonons, as the bare bands' conductivity masses, averaged over each edge's carriers at 300 K", "program": "The DFT code and BoltzTraP2 26.3.1"}, "notes": ["The distance to the next band is the least at one k-point, among the states within 0.1 eV of the edge.", "The masses are averaged over magnetic domains.", "The moments are held in their order, which a real crystal may have lost at 300 K. Another order, even of nearly the same energy, can halve or double a heavy mass.", "The remaining notes are on the crystal's structure and ground state.", "r²SCAN can choose the wrong magnetic order, or give one to a crystal that really has none."], "caution": "Some of these results are doubtful; see the notes after them.", "structure": {"cell": {"a": 9.108}, "sites": [["Cs", "8c", 0.25, 0.25, 0.25], ["Na", "4a", 0, 0, 0], ["Pb", "4b", 0.5, 0.5, 0.5], ["F", "24e", 0.2533, 0, 0]], "relaxed_in": "r²SCAN", "starting_structure": "a calculated one from the Materials Project"}, "values": {"electron_mass_mₑ": 3.1, "electron_density_of_states_mass_mₑ": 2.4, "effective_density_of_conduction_states_at_300_K_per_cm3": 9.4e+19, "distance_to_the_next_conduction_band_of_its_spin_eV": "over 5", "hole_mass_mₑ": 6.7, "hole_density_of_states_mass_mₑ": 6.4, "effective_density_of_valence_states_at_300_K_per_cm3": 4.1e+20, "distance_to_the_next_valence_band_of_its_spin_eV": 2.79}, "ground_state": {"method": "r²SCAN", "program": "dft", "energy_above_hull_meV_per_atom": 23, "magnetic_order": "antiferromagnetic"}, "notes_on_the_results": {"notes": ["Electrons: 3.13 mₑ in all directions. Their density-of-states mass, with all bands and valleys, is 2.42 mₑ. At the edge's own wavevector, the next band of its spin lies 5.11 eV higher. Among the states within 0.1 eV of the edge, that vertical distance falls to about 5.05 eV.", "The gap of these bands, 0.39 eV, is well under HSE06's, 1.27, so their edges may be other states than the real ones, or have other shapes.", "The magnetic cell is twice as large as the crystal's primitive cell. That folds the bands, so the next band can be the same one, brought from another wavevector.", "The remaining notes are on the crystal's structure and ground state.", "In r²SCAN, a gap as narrow as this crystal's is often half the real one, or less.", "By the formula's charges, its Pb has a partly filled s shell, so in the real crystal those ions may split into two valences, and have no moments. In our tests the lowest forms of BaBiO₃, SrBiO₃ and BiO₂ had two Bi sites and no moments."], "on_the_method": {"known_error": "We have no test on magnets or on bands as narrow as its electrons' and holes', whose masses depend strongly on the functional, and whose real carriers often hop as small polarons."}}, "run_times": {"this_property": ["r²SCAN single point with band energies, 4 runs (20 atoms, 256 k-points, spin-polarised): from 18 s (bands at 24 k-points) to 76 s (bands at 320 k-points) on 16 vCPUs (Intel Xeon), summing to 2.8 min.", "BoltzTraP2, band interpolation and Boltzmann transport (20 atoms, 4 bands, 123 irreducible k-points): 4 s on 4 vCPUs (AMD EPYC).", "Together these used 45 vCPU-minutes."]}}